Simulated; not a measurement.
{"material": "amorphous Zn₅₇In₄₃ oxide", "nominal_atomic_percent": {"In": 19.41, "O": 54.85, "Zn": 25.73}, "how_its_cells_were_made": "The learned potential PET-MAD-S 1.6 cooled 6 melts of about 103 atoms (starting temperature 2900 to 3400 K) at 63 to 75 K/ps, with its pressure corrected to DFT's, to 45% of their starting temperature, and then to 300 K in a few ps. VASP, in r²SCAN+rVV10 without spin, then relaxed each glass's atoms and volume at 0 K. Springs kept the hot anions from pairing. So fast a quench leaves more disorder than a real glass has, and the composition may really crystallise or unmix.", "cell": "Number 2 of 6. One cell's values scatter about the glass's.", "atoms_in_the_cell": {"In": 20, "O": 56, "Zn": 26}, "structure": {"method": "A learned potential's quench, last relaxed in r²SCAN+rVV10 by our DFT code.", "cubic_cell_side_angstrom": 10.808, "positions_angstrom": {"In": [[6.03, 3.59, 3.04], [9.2, 5.54, 4.98], [10.57, 9.01, 5.04], [5.24, 0.97, 5.92], [7.77, 9.92, 7.14], [10.66, 2.22, 4.85], [5.67, 8.79, 1.63], [3.65, 0.82, 3.05], [5.46, 1.15, 0.43], [0.6, 5.92, 2.79], [0.2, 5.49, 10.35], [3.31, 3.58, 5.11], [7.72, 0.47, 3.47], [5.4, 9.44, 9.21], [0.35, 10.77, 7.87], [3.01, 7.07, 9.97], [3.64, 3.93, 0.15], [7.5, 3.55, 10.58], [10.57, 0.48, 1.94], [2.55, 10.66, 0.12]], "O": [[7.16, 8.39, 8.54], [8.69, 8.68, 5.85], [0.54, 8.77, 7.22], [4.13, 0.39, 9.69], [10.44, 3.8, 9.22], [4.76, 4.9, 4.23], [5.02, 4.98, 1.44], [4.28, 2.63, 6.98], [0.17, 6.77, 4.78], [4.34, 10.44, 1.48], [7.62, 7.71, 1.11], [3.43, 2.3, 1.48], [7.44, 5.55, 9.95], [9.1, 0.21, 8.35], [9.77, 2.84, 6.63], [9.69, 9.93, 0.63], [4.05, 10.46, 4.79], [9.52, 9.94, 3.37], [2.47, 3.02, 9.38], [3.86, 7.87, 2.77], [10.41, 4.16, 3.92], [3.23, 7.32, 6.04], [10.01, 5.28, 1.34], [0.08, 0.34, 5.76], [2.44, 0.07, 7.26], [2.3, 4.81, 3.32], [8.73, 1.95, 10.49], [9.38, 1.75, 3.21], [5.81, 7.6, 5.43], [4.75, 2.24, 4.23], [9.95, 7.28, 9.8], [5.52, 2.97, 10.17], [6.63, 9.52, 3.3], [5.93, 5.45, 7.27], [4.17, 5.3, 9.34], [1.76, 10.71, 2.09], [1.97, 8.71, 10.61], [1.96, 2.03, 4.27], [1.38, 6.16, 8.63], [4.95, 7.78, 10.76], [1.85, 4.43, 6.43], [0.39, 2.5, 1.34], [7.44, 3.31, 8.05], [9.44, 5.77, 7.1], [7.45, 4.25, 4.84], [2.11, 5.53, 0.53], [6.48, 1.67, 2.2], [3.9, 8.24, 8.38], [6.64, 10.28, 10.75], [5.86, 10.61, 7.48], [7.69, 4.12, 1.81], [0.92, 0.6, 9.78], [1.73, 9.17, 4.49], [8.41, 6.83, 3.56], [0.34, 7.84, 2.03], [7.35, 1.02, 5.49]], "Zn": [[1.75, 6.28, 5.69], [2.61, 4.62, 8.24], [0.02, 4.31, 7.37], [0.13, 8.54, 0.12], [10.54, 7.22, 7.92], [2.53, 8.83, 7.14], [7.74, 5.36, 7.98], [9.08, 2.26, 8.52], [6.12, 5.66, 5.33], [3.25, 1.51, 8.34], [9.12, 8.49, 2.17], [1.85, 3.1, 2.44], [2.08, 0.11, 5.31], [7.37, 8.2, 4.51], [4.15, 8.45, 4.65], [7.8, 2.83, 6.14], [4.91, 7.09, 7.19], [5.7, 6.01, 10.66], [8.44, 0.02, 10.27], [9.55, 3.45, 2.17], [3.88, 5.93, 2.76], [8.03, 7.6, 10.02], [2.02, 8.75, 2.61], [8.14, 5.98, 1.8], [0.69, 2.46, 10.2], [5.45, 3.73, 8.19]]}}, "density": {"method": "The volume that VASP's r²SCAN+rVV10 gave after the learned potential's quench.", "known_error": "It was 4% from the measured density (root mean square) in 45 oxide glasses and dense films.", "g_per_cm3": 6.43}, "thermal_conductivity": {"method": "Calculated by the harmonic theory of Allen and Feldman, in r²SCAN+rVV10 without spin, by our plane-wave PAW DFT code. That relaxed the cell's atoms again at its volume, to 0.003 eV/Å, and found its force constants by perturbation theory, at 500 eV and Γ. They were interpolated to 4×4×4 wavevectors, with the long-ranged forces of the Born charges. A mode's diffusivity sums its couplings to the others by the heat flux, and we gave that sum's delta function a Gaussian's standard deviation of 0.95 meV, which is four spacings of the lower half of the modes. The modes have Bose–Einstein statistics, and the structure is frozen at every temperature. Anharmonicity, the long free paths of sound waves, any electrons' heat and a film's interfaces are left out.", "known_error": "It usually reads low, and it failed its check on films. For about 55 bulk oxide glasses at room temperature, it gave a median 0.8 of the measured value, and 0.65 to 1.1 for eight in ten. About a quarter of those were measured as diffusivities, which we multiplied by our own heat capacities. For 19 oxide and nitride films the median was 0.8 too, but that range was 0.5 to 1.6, and it predicted the changes between one laboratory's films no better than assuming none. In–Zn and In–Ga–Zn oxides read 0.45 to 0.75, and no oxide of Hf or Zr could be checked. Other temperatures are nearly unchecked, and the cold values can be much lower still, as Si₃N₄'s was at 100 K.", "cautions": ["Some of these results are doubtful; see the notes after them."], "at_300_k_w_per_m_k": 0.83, "along_x_y_and_z_at_300_k_w_per_m_k": [0.837, 0.837, 0.815], "by_temperature_w_per_m_k": {"100 K": 0.487, "150 K": 0.629, "200 K": 0.723, "250 K": 0.787, "300 K": 0.83, "400 K": 0.88, "500 K": 0.907, "600 K": 0.922}, "notes_on_the_results": {"cautions": ["In this cell, the Bragg reflections are near or over our limit for a glass, so there may be some crystalline order."]}}, "dielectric_response": {"method": "Perturbation theory in r²SCAN+rVV10 by our DFT code, on a shifted 2×2×2 mesh, with the ions' part from the harmonic modes at Γ. One soft mode can dominate that part in a cell.", "known_error": "These weren't themselves checked against measurements. In 356 oxide cells both constants were a median 2% above those of a method in VASP, whose static constant erred by about 25% against measured oxides. That one was 1.6 to 1.8 times too high for five of nine films with much La or Zr, and only 0.4 to 0.6 of the four highest measured constants, those of Nb₂O₅, SrTa₂O₆, LaLuO₃ and a bismuth borate.", "electronic_dielectric_constant": 4.64, "static_dielectric_constant": 15.7, "mean_born_charges_e": {"In": 3.23, "O": -2.15, "Zn": 2.14}}, "run_times": ["r²SCAN+rVV10 relaxation, perturbation theory with a field and Allen–Feldman sums in our DFT code (102 atoms): 642 s on 16 vCPUs (AMD EPYC)."]}